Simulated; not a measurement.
{"formula": "SrSiP2", "space_group": "I-42d", "property": "electronic permittivity and Born charges", "method": {"name": "HSE06 perturbation theory, with the ions held, on the structure from r²SCAN", "program": "dft", "known_error": "In our tests of HSE06 on 19 crystals without moments, the electronic permittivity was typically 2% from the measured one, and at worst 35% too low."}, "notes": ["The indices and the reflectance, at normal incidence, hold well below the gap and above the vibrations, and the polarisability is by Clausius and Mossotti's relation. A single permittivity is a mean over directions, and the single index and the reflectance follow from the mean electronic permittivity. The principal indices are listed lowest first, and the birefringence is their spread.", "Tensors have x along a and y in the plane of a and b, and a Born tensor is that of the atom at its site's listed position, with a row for each direction of the field.", "The structure's stability wasn't tested in HSE06.", "The remaining notes are on the crystal's structure and ground state.", "The gap in r²SCAN is typically 20 to 30% too narrow, by our tests."], "values": {"electronic_permittivity": 8.18, "refractive_index": 2.86, "principal_refractive_indices": [2.722, 2.926, 2.926], "birefringence": 0.204, "reflectance_below_the_gap": 0.232, "electronic_polarisability_Å3_per_formula_unit": 15.5, "electronic_permittivity_tensor": [[8.56, 0, 0], [0, 8.56, 0], [0, 0, 7.41]], "born_charges_e": [{"site": "Sr", "mean": 2.46, "tensor": [[2.51, -0.06, 0], [0.06, 2.51, 0], [0, 0, 2.36]]}, {"site": "Si", "mean": 2.45, "tensor": [[2.86, -0.74, 0], [0.74, 2.86, 0], [0, 0, 1.64]]}, {"site": "P", "mean": -2.46, "tensor": [[-2.58, 0, 0], [0, -2.8, -0.08], [0, 0.14, -2.0]]}]}, "structure": {"cell": {"a": 6.85, "c": 7.84}, "sites": [["Sr", "4a", 0, 0, 0], ["Si", "4b", 0, 0, 0.5], ["P", "8d", 0.3424, 0.25, 0.125]], "relaxed_in": "r²SCAN", "starting_structure": "a calculated one from the Alexandria database"}, "ground_state": {"method": "r²SCAN", "program": "dft", "energy_above_hull_meV_per_atom": 15, "magnetic_order": "none"}, "notes_on_the_results": {"notes": ["The remaining notes are on the crystal's structure and ground state.", "The crystal lies 15 meV per atom above another structure of this formula, one from Alexandria in space group C2/c."]}, "run_times": {"this_property": ["HSE06 single point (8 atoms, 3×3×3 k-mesh): 8 s on 16 vCPUs (Intel Xeon).", "HSE06 DFPT permittivity and Born charges with their ground state (8 atoms, 3×3×3 k-mesh, 4×4×4 k-mesh for the field's response in a reduced basis, 8×8×8 k-mesh for the sum of the electric susceptibility, 2×2×2 k-mesh for the exact exchange in that response): 5.7 min on 16 vCPUs (AMD EPYC).", "Together these used 93 vCPU-minutes."]}}